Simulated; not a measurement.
{"formula": "HgInAsSe", "space_group": "R3m", "property": "point defect", "of": {"defect": "Sn on In's site"}, "method": {"name": "r²SCAN+rVV10 supercell at one k-point, searched from several starting structures in PBEsol, corrected for its size, and set against HSE06's band edges", "program": "VASP 6.6.1, with our DFT code for the band edges and the permittivity, and pydefect 0.10.1 for the correction", "known_error": "Twenty donors' levels were 0.15 eV from measured ones on average, but the seven deeper than 0.1 eV were 0.4 off and the worst 1.4; formation energies were 0.5 eV off for Schottky and Frenkel pairs, nearly all in halides, and a like calculation of neutral oxygen vacancies was 0.8 eV off; those tests had no host whose gap r²SCAN closes."}, "notes": ["Charges from +1 to −1 were calculated, in a supercell of 48 atoms whose images lie 11.4 Å apart. There, at one mean-value k-point, away from Γ, VASP relaxed eight defect structures with PBEsol, and then, with r²SCAN+rVV10, the best at each charge that the defect held. A relaxation stops, often at its first step in the second functional, once it is predicted to gain under 4 meV more in the first or 8 meV in the second, and that gain is counted. One that runs out of steps may have up to 50 meV left. The size correction (after Kumagai and Oba) uses a static permittivity of 16.0 to 18.5 by axis, from our DFT code's perturbation theory with r²SCAN. That functional gives this crystal next to no gap, so the permittivity is a rough one, from a coarse k-mesh that avoids the points of high symmetry."], "caution": "Some of these results are doubtful; see the notes after them.", "structure": {"cell": {"a": 4.311, "c": 21.274}, "sites": [["Hg", "3a", 0, 0, 0], ["In", "3a", 0, 0, 0.4926], ["As", "3a", 0, 0, 0.1207], ["Se", "3a", 0, 0, 0.6159]], "relaxed_in": "r²SCAN+rVV10", "starting_structure": "a calculated one, made by putting other elements into a structure from the Materials Project or the Crystallography Open Database and relaxing it with the learned potential PET-OMat"}, "values": {"host_band_gap_eV": 0.2, "stable_charges": [1, 0], "transition_levels": [{"charges": "+1/0", "above_valence_band_eV": 0.2, "below_conduction_band_eV": 0.0, "kind": "shallow donor"}], "formation_energy_with_fermi_level_at_valence_band_top_eV": {"+1": -0.41, "0": -0.21}, "formation_energy_with_fermi_level_in_mid_gap_eV": -0.31, "growth_for_these_energies": {"favours_the_defect": "most", "chemical_potentials_from_elements_at_0_K_eV": {"Sn": -0.3, "In": -0.72}, "in_equilibrium_with": ["the phases into which the crystal would decompose, in its place", "elemental As", "elemental Hg", "solid InAs from the Materials Project", "solid HgIn₃AsSe₄ (structure by analogy)", "solid SnSe from the Materials Project"]}}, "ground_state": {"method": "r²SCAN+rVV10", "program": "our DFT code", "energy_above_hull_meV_per_atom": 24, "magnetic_order": "none"}, "notes_on_the_results": {"notes": ["Its formation energy is below zero at every Fermi level, so either the crystal takes up this defect in bulk, or a competing phase that would limit it isn't listed.", "Aligned by the mean electrostatic potential, HSE06's valence-band top lies 0.18 eV below r²SCAN+rVV10's, and its conduction-band bottom 0.03 eV above r²SCAN+rVV10's, whose gap is 0.00 eV with the supercell's settings. Since its bands meet or nearly do, r²SCAN+rVV10's edges needn't be the same states as HSE06's, so whatever rests on them is rough. Spin–orbit coupling is left out, and may narrow that gap by up to a few tenths of an eV. Unless it is said below, a deep level stays put while those edges move, so its depth changes by that edge's shift.", "The level (+1/0) is shallow: no deeper state of its electron was found by a search that began in PBEsol, and a hydrogen-like model with a calculated band mass of 0.064 free-electron masses binds it by under 0.01 eV.", "At a charge of +1, it has 1 Se at 2.59 Å and 3 As at 2.62 Å, where In had 3 As at 2.62 Å and 1 Se at 2.62 Å.", "These energies put the crystal 24 meV per atom above its competing phases of other formulas, which is within the functional's error, so it is taken as level with them, which narrows the chemical potentials' range or fixes them.", "At a charge of −1 the extra electrons spread widely from each of the search's usual starting structures that settled in PBEsol, whose conduction band lies too low. So three distorted starting structures were relaxed again at a k-point where that band lies 0.40 eV higher. The lowest structure that kept those electrons localised gave no such state back at the usual k-point, with its atoms held. A DX centre isn't ruled out.", "With so narrow a gap in r²SCAN the bands are far from parabolic, so the band mass is rough, and so is a shallow level's depth. Only the nearest neighbours are listed, so longer bonds may be left out.", "The remaining notes are on the crystal's structure and ground state.", "The ground state's bands, in r²SCAN+rVV10, touch or overlap only slightly, and that functional can close a real gap."]}, "run_times": {"this_property": ["Our DFT code, r²SCAN single point, 2 runs (4 atoms): 4 s (108 k-points) and 31 s (2,048 k-points) on 4 vCPUs (AMD EPYC).", "Our DFT code, r²SCAN single point with band energies, 2 runs (4 atoms, 500 k-points): 13 s (bands at 3 k-points) and 22 s (bands at 213 k-points) on 4 vCPUs (AMD EPYC).", "Our DFT code, r²SCAN single point with band energies (4 atoms, 500 k-points, bands at 663 k-points): 14 s on 16 vCPUs (AMD EPYC).", "Our DFT code, HSE06 single point (4 atoms, 196 k-points): 37 s on 16 vCPUs (AMD EPYC).", "Our DFT code, HSE06 single point with band energies, 2 runs (4 atoms, 196 k-points, bands at 3 k-points): 47 to 57 s each on 16 vCPUs (AMD EPYC).", "Our DFT code, r²SCAN single point with band energies (4 atoms, 196 k-points, bands at 4 k-points): 4 s on 4 vCPUs (AMD EPYC).", "Our DFT code, r²SCAN DFPT permittivity and Born charges with their ground state (4 atoms, 64 k-points): 82 s on 4 vCPUs (AMD EPYC).", "Our DFT code, r²SCAN DFPT Γ-point phonons with their ground state (4 atoms, 64 k-points): 3.2 min on 4 vCPUs (AMD EPYC).", "pydefect, finite-size charge corrections, 8 runs: 2 to 5 s each on 4 vCPUs (AMD EPYC), summing to 24 s.", "Its runs, timed or not, include those on the perfect crystal, and any on an element, but not those behind its hull of competing phases."]}}